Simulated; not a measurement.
{"formula": "Cs3Rb3MnCl8", "space_group": "R-3m", "property": "refractive index and optical absorption", "method": {"name": "r²SCAN+U+rVV10 by independent particles, moved to HSE06's gap, without excitons, local fields, phonons or spin–orbit coupling", "program": "dft", "known_error": "We have no test on magnets, and in our tests on 54 other crystals with direct gaps over 1.2 eV, it missed the refractive index measured below the gap by 3% on average."}, "notes": ["In a magnet one shift for all transitions is crude, and those within an ion's own shell, which colour many such crystals, are missing.", "The onsets share the error of HSE06's gap. We have no test on such salts of divalent manganese, and in our tests on ten ionic halides without moments, to which it gave 4 to 6 eV, HSE06 was 1.1 to 2.6 eV narrower than the measured band gap.", "The remaining notes are on the crystal's structure and ground state.", "In our tests on five chlorides and bromides, the gap in r²SCAN with a U was up to 1.5 eV too narrow.", "r²SCAN+U+rVV10 can choose the wrong magnetic order, or give one to a crystal that really has none."], "caution": "The crystal's structure or ground state is in some doubt; see the notes after the results.", "values": {"refractive_index_at_long_wavelengths": 1.56, "electronic_permittivity": 2.43, "refractive_index_at_589_nm": 1.58, "refractive_index_at_589_nm_by_polarisation": {"across c": 1.57, "along c": 1.58}, "birefringence_at_long_wavelengths": 0.006, "birefringence_at_589_nm": 0.006, "abbe_number": 46, "onset_of_direct_absorption_at_1_per_μm_eV": 5.64, "onset_above_band_gap_eV": 0.89, "onset_of_direct_absorption_at_10_per_μm_eV": 6.8, "direct_absorption_at_589_nm_per_μm": 0, "efficiency_of_an_ideal_solar_cell_0.5_μm_thick_by_direct_absorption_percent": 0.0}, "structure": {"cell": {"a": 9.168, "c": 23.548}, "sites": [["Cs", "9d", 0.5, 0, 0.5], ["Rb", "9e", 0.5, 0, 0], ["Mn", "3a", 0, 0, 0], ["Cl", "6c", 0, 0, 0.256], ["Cl", "18h", 0.1344, 0.8656, 0.0632]], "relaxed_in": "r²SCAN+U+rVV10 (U = 1.7 eV on Mn)", "starting_structure": "a calculated one from the Alexandria database"}, "ground_state": {"method": "r²SCAN+U+rVV10", "program": "dft", "energy_above_hull_meV_per_atom": 59, "magnetic_order": "ferromagnetic", "kind_of_order_is_decided_in_this_method": false}, "notes_on_the_results": {"notes": ["Every transition is moved up by 0.80 eV, which makes the least direct gap 4.77 eV, as in HSE06. The band gap in HSE06 is 4.74 eV, and without phonons nothing is absorbed between the two.", "The transition across r²SCAN+U+rVV10's least direct gap, at Γ, is forbidden or nearly so: its Kane energy 2|p|²/m is under 0.01 eV. The first transition at that point whose mean Kane energy is 1 eV or more lies 0.94 eV higher.", "Direct absorption that is under 1 per μm, but can still matter in a thick piece, begins at the least direct gap of 4.77 eV.", "Some polarisation reaches 1 per μm at 5.56 eV, and at 5.66 eV all of them do, a spread of 0.10 eV. By axis, it is first reached at 5.56 eV across c and 5.66 eV along c.", "Up to 12 eV, the mean ε₂, smoothed by 0.1 eV, has peaks of 2.1 at 8.6 eV, 3.0 at 9.2 eV and 2.8 at 10.9 eV.", "The remaining notes are on the crystal's structure and ground state.", "The magnetic order is undecided, since the lowest states are too close to rank with confidence. The spins lie 9.2 Å or more apart and hardly couple, so they would be paramagnetic at all but the lowest temperatures.", "The gap depends on the order: in r²SCAN+U+rVV10 and on the same k-points, another state, with opposed spins and no net moment, has a gap that is 0.08 eV wider."]}, "run_times": {"this_property": ["HSE06 single point (15 atoms, 2×2×2 k-mesh, spin-polarised): 13 s on 16 vCPUs (Intel Xeon).", "r²SCAN+U+rVV10 single point with independent-particle optics (15 atoms, 4×4×4 k-mesh, 166 bands, k·p interpolation between the k-points, spin-polarised): 51 s on 16 vCPUs (Intel Xeon).", "r²SCAN+U+rVV10 single point with independent-particle optics (15 atoms, 4×4×4 k-mesh, 1 k-point for the optics, 50 empty bands, spin-polarised): 53 s on 16 vCPUs (Intel Xeon).", "Together these used 31 vCPU-minutes."]}}